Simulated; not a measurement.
{"formula": "Ag4Zn3Ga4", "space_group": "Pmmm", "property": "relaxed structure and formation energy", "method": {"name": "r²SCAN", "program": "dft", "known_error": "On alloys and other crystals with few anions or none in our tests, it missed measured formation enthalpies by 0.05 eV per atom and volumes by 1.5% on average. Its competing phases and elements may have used any of our builds. Put on one zero, their energies agreed within 0.13 meV per atom in nine of ten, but about one magnetic run in fifty ended in another state."}, "notes": ["DFT took every step of the relaxation. No distortion of lower symmetry was looked for, except any that an order of spins or orbitals brings, so the crystal may be unstable against one.", "The hull is built from a list of measured and predicted phases of these elements, in the same method. Most of those were relaxed by a learned potential and then loosely by DFT, which in a few left the potential's cell as it was.", "In our tests the cohesive energies of 22 transition metals missed by 0.4 eV per atom on average, and a compound carries its elements' errors in proportion.", "The states at the Fermi level are averaged over about 0.1 eV.", "A label such as Ag1 counts that element's sites, in the structure's order.", "The formation energy is relative to fcc Ag, hcp Zn and α-Ga.", "Our list of phases has no other structure of this formula, so none was compared."], "structure": {"cell": {"a": 2.82, "b": 2.877, "c": 22.665}, "sites": [["Ag", "2q", 0, 0, 0.3581], ["Ag", "2s", 0.5, 0, 0.0851], ["Zn", "1e", 0, 0.5, 0], ["Zn", "2t", 0.5, 0.5, 0.272], ["Ga", "2q", 0, 0, 0.1889], ["Ga", "2t", 0.5, 0.5, 0.4448]], "relaxed_in": "r²SCAN", "before_relaxation": {"source": "a calculated one from the Alexandria database", "space_group": "P-1", "cell": {"a": 2.914, "b": 2.915, "c": 22.266, "alpha": 89.59, "beta": 87.28, "gamma": 89.29}, "sites": [["Ag", "2i", 0.0796, 0.0889, 0.6453], ["Ag", "2i", 0.4709, 0.4944, 0.0867], ["Zn", "1a", 0, 0, 0], ["Zn", "2i", 0.4509, 0.4295, 0.2666], ["Ga", "2i", 0.0324, 0.0405, 0.8183], ["Ga", "2i", 0.3256, 0.3287, 0.4505]]}}, "values": {"formation_energy_eV_per_atom": 0.035, "energy_above_hull_meV_per_atom": 66, "cohesive_energy_eV_per_atom": 2.44, "band_gap_eV": 0.0, "states_at_fermi_level_per_eV_per_atom": 0.29, "unenhanced_sommerfeld_coefficient_mJ_per_K2_per_mol_of_atoms": 0.69, "density_g_per_cm3": 8.19, "volume_Å3_per_atom": 16.72, "magnetic_order": "none", "dimensions_of_bonding": 3, "is_polar": false, "nearest_neighbours_Å": {"Ga–Ga": 2.5, "Ag–Ga": 2.74, "Zn–Ga": 2.76, "Ag–Zn": 2.79}, "neighbours": {"Ag1": "4 Zn at 2.80 Å, 4 Ga at 2.81 Å and 4 Ag (2 at 2.82 and 2 at 2.88 Å) [cuboctahedron]", "Ag2": "2 Ga at 2.74 Å, 4 Zn at 2.79 Å and 4 Ag (2 at 2.82 and 2 at 2.88 Å)", "Zn1": "8 Ag at 2.79 Å and 4 Zn (2 at 2.82 and 2 at 2.88 Å) [cuboctahedron]", "Zn2": "4 Ga at 2.76 Å, 4 Ag at 2.80 Å and 4 Zn (2 at 2.82 and 2 at 2.88 Å) [cuboctahedron]", "Ga1": "2 Ag at 2.74 Å, 4 Zn at 2.76 Å and 4 Ga (2 at 2.82 and 2 at 2.88 Å)", "Ga2": "5 Ga (1 at 2.50, 2 at 2.82 and 2 at 2.88 Å) and 4 Ag at 2.81 Å"}, "lowest_mixture_of_other_formulas": [{"formula": "Ag6Zn7", "space_group": "R-3m", "share_of_atoms": 0.43, "formation_energy_eV_per_atom": -0.052, "structure_is_from": "Alexandria"}, {"formula": "Ga", "share_of_atoms": 0.322}, {"formula": "Ag4ZnGa", "space_group": "Pnma", "share_of_atoms": 0.248, "formation_energy_eV_per_atom": -0.036, "structure_is_from": "Alexandria"}], "energy_above_that_mixture_meV_per_atom": 66}, "notes_on_the_results": {"notes": ["The crystal's relaxation began in space group P-1 with 11 atoms in the primitive cell, and ended within 0.03 Å of the higher symmetry of space group Pmmm.", "No lower state came from starting with parallel spins."]}, "run_times": {"relaxation_and_ground_state": ["The learned potential PET-MAD, first guess at the structure, which DFT may not use (11 atoms): 16 s on 4 vCPUs (AMD EPYC).", "r²SCAN single point, 3 runs (11 atoms): from 14 s (180 k-points, light settings) to 19 s (56 k-points, spin-polarised) on 4 vCPUs (AMD EPYC), summing to 52 s.", "r²SCAN single point, 5 runs (11 atoms, light settings): from 10 s (168 k-points) to 14 s (168 k-points, spin-polarised) on 16 vCPUs (AMD EPYC), summing to 56 s.", "r²SCAN relaxation, 6 runs (11 atoms): from 12 s (80 k-points, 5 steps) to 91 s (540 k-points, 10 steps) on 16 vCPUs (AMD EPYC), summing to 4.1 min.", "r²SCAN single point with band energies (11 atoms, 242 k-points, bands at 322 k-points): 20 s on 16 vCPUs (AMD EPYC).", "Together these used 90 vCPU-minutes."]}}